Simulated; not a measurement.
{"formula": "SiTe", "space_group": "P-3m1", "property": "optical response and colour of a metal", "method": {"name": "r²SCAN+rVV10", "program": "dft", "known_error": "In our tests on 21 metals, its reflectance near 633 nm missed the measured one by 4 percentage points in the median, but by 19 to 28 in copper, TiN and AuAl₂, and in an earlier test by 38 in VN."}, "notes": ["The spectrum is that of independent particles, without local fields or spin–orbit coupling. The free electrons' damping isn't calculated, but taken as 0.1 eV. The transitions between bands are smeared by 0.1 eV, and their lifetimes, which would smooth peaks and dips, are left out.", "A reflectance is a flat surface's at normal incidence, and the colour is that of its mirror reflection in daylight. They and ε are means over polarisations. The film is free-standing and has that mean ε, and the sunlight is AM1.5G. The sphere is far smaller than the wavelength, and a value for a range is a mean over photon energy. The dip is the lowest clear local minimum from 390 to 750 nm, and its place is only rough.", "Local fields would change ε most for light polarised perpendicular to its layers."], "caution": "Some of these results are doubtful; see the notes after them.", "values": {"unscreened_plasma_energy_of_free_electrons_eV": null, "polarisation_of_plasmon_and_onset": "none, as they are those of the mean ε", "lowest_plasmon_eV": null, "interband_onset_eV": null, "reflectance_percent": {"450 nm": 48, "550 nm": 60, "633 nm": 57, "650 nm": 55}, "permittivity_at_633_nm": {"ε1": 25, "ε2": 36}, "dip_in_reflectance": {"wavelength_nm": 410, "reflectance_percent": 42}, "interband_ε2": {"0.5 eV": 16, "0.75 eV": 24, "1 eV": 23, "1.25 eV": 14, "1.5 eV": 12, "2 eV": 39, "3 eV": 13, "5 eV": 9.5}, "colour_CIELAB": {"L*": 81, "a*": -4, "b*": 10, "C*": 11}, "sunlight_absorbed_by_an_opaque_piece_percent": 49, "daylight_through_a_10_nm_film_percent": 16, "width_of_hyperbolic_range_eV": 0.0, "absorption_of_a_small_sphere_in_water_um2_per_um3": {"400 to 700 nm": 9.7, "700 to 1350 nm": 2.3}, "mean_interband_ε2_from_800_to_2500_nm": 18}, "structure": {"cell": {"a": 3.859, "c": 23.974}, "sites": [["Si", "2c", 0, 0, 0.1986], ["Si", "2d", "1/3", "2/3", 0.1347], ["Si", "2d", "1/3", "2/3", 0.4681], ["Te", "2c", 0, 0, 0.4066], ["Te", "2d", "1/3", "2/3", 0.7398], ["Te", "2d", "1/3", "2/3", 0.9269]], "relaxed_in": "r²SCAN+rVV10", "starting_structure": "a calculated one from the Alexandria database"}, "ground_state": {"method": "r²SCAN+rVV10", "program": "dft", "energy_above_hull_meV_per_atom": 133, "magnetic_order": "none"}, "notes_on_the_results": {"notes": ["In this method it is a semimetal, whose few free carriers depend on how the Fermi level is smeared. Their plasma energy comes out about 1.2 eV (1.3 across c and 0.8 along c), which is too rough to count as a value, and the plasmon gets none either.", "Up to 8 eV, the mean ε₂ of the transitions between bands has local peaks of 28 at 0.9 eV, 39 at 2.0 eV and 28 at 3.6 eV. It is already over 1 at 0.3 eV, the lowest energy that is looked at, so no onset is given.", "At 633 nm, by axis, ε is 26 + 50i across c and 24 + 6.9i along c. Depending on the polarisation, it reflects 64% across c and 45% along c, a contrast of 19 points.", "Between 0.5 and 5 eV, a small sphere of it in water absorbs with its most prominent peak at 2.84 eV, where its cross-section for each volume is 17 μm² per μm³ and ε is 0.30 + 13i for the polarisation that absorbs most. By 5 eV that cross-section has risen further, to 54. The sphere's plasmon needs ε₁ near −3.5 and a small ε₂.", "From 2.08 eV to 2.82 eV, ε₁ is negative for one polarisation and positive for another, and that is the widest of several such stretches. But to count as hyperbolic it has to be larger in size than ε₂ in both, and no such range is 0.05 eV wide. Within that stretch it comes nearest at 2.28 eV, where ε is −9.4 + 27i across c and 23 + 13i along c.", "The remaining notes are on the crystal's structure and ground state.", "Another structure of this formula, one from Alexandria in space group Cmc2_1, lies 74 meV per atom below the crystal."]}, "run_times": {"this_property": ["r²SCAN+rVV10 single point with independent-particle optics (12 atoms, 242 k-points, 147 bands, k·p interpolation between the k-points): 31 s on 16 vCPUs (AMD EPYC)."]}}